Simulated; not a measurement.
{"material": "Sc on ZnO(000-1)", "family": "contacts to zinc oxide and gallium oxide", "design": {"semiconductor": "ZnO", "face": "(000-1)", "contact": "Sc"}, "name": "Sc on ZnO(000-1)", "semiconductor": "ZnO", "semiconductor_face": "(000-1)", "contact": "Sc", "contact_structure": "hcp", "contact_space_group": "P6_3/mmc", "spin": "none, so any magnetic order is left out", "terminating_element": null, "segregated_element": null, "method": "Periodic cells of alternating semiconductor and contact, each with two interfaces and its own orientation of the contact, which takes the strain. The learned potential PET-MAD chose each cell's endings and arrangement. Our DFT code then relaxed all but the semiconductor's middle in r²SCAN (PAW, 480 eV). A barrier joins r²SCAN's Fermi level to the bulk's HSE06 band edges through the electrostatic potential in that middle, with spin–orbit coupling in the valence edge. It is the named face's, and the interface energy is the mean of that face's and the opposite one's. The interface energy is against the bulk semiconductor and the strained contact, whose strain energy is the learned potential's, at the chemical potentials given, which are in the middle of any range that is left free, and against the pure element for any added atoms. That with no reservoir has each cell at the potentials that favour it least, of those that the two crystals allow. A relaxation has settled once its forces are under 0.12 eV/Å and the next step promises under 0.03 eV, or once they are under 0.35 eV/Å and two steps have gained under 0.03 eV.", "check_against_measurements": {"summary": "This method failed its comparison with measurements on such contacts. Against published electron barriers of 28 contacts on ZnO and β-Ga₂O₃, it was 0.57 eV off (root mean square), and 0.28 eV too low on average. The difference between two contacts was 0.75 eV off, which is worse than the 0.25 eV of predicting none, as it makes barriers vary with the metal far more than measured ones do. Compounds and interface energies are unchecked. That comparison came before the search was made to favour stoichiometric faces, and a rerun of most of its cases was still worse than predicting none. The calculated gaps of ZnO and β-Ga₂O₃ are only 2.50 and 4.19 eV, against a measured 3.35 (as quoted in Allen's thesis, University of Canterbury, 2008) and 4.88 (as quoted by Mock et al., Physical Review B 96, 245205, 2017), so hole barriers are probably too low. So these values are this method's, and aren't known to be a real contact's.", "properties": {}}, "notes": ["on this polar face the barrier is rough, as the potential's slope in the semiconductor's middle is followed in a straight line to the face", "every interface is clean and at 0 K; the search lets the outer 3 to 4 Å of each crystal mix, which for a reactive metal can take up most or all of the contact, as that may be only 11 Å thick", "the search is short and can miss the lowest arrangement, and the barriers have no image lowering or band bending", "the k-mesh is shifted to leave out the zone's centre, so states at a band's very edge aren't sampled; a negative barrier means that the Fermi level lies in the band, and its size is rough", "VASP supplied the band edges' small steps from the k-mesh to the true extrema, and the spin–orbit shift", "in choosing the cells, any more or less O than a stoichiometric face has was priced at whichever end of the semiconductor's range of chemical potentials favours it least", "the search could add or remove outer atoms, so the element that meets the contact needn't be the one that usually ends this face"], "caution": "Some of these results are doubtful; see the notes after them.", "electron_barrier_eV": -0.34, "hole_barrier_eV": 2.84, "hse06_band_gap_eV": 2.5, "interface_energy_J_per_m2": -9.72, "interface_energy_with_no_reservoir_J_per_m2": -7.86, "values_are": "means over the cells", "cells_without_a_result": 1, "barrier_standard_error_eV": 0.27, "barrier_standard_error_is": "from the 0.27 eV by which such a contact's cells usually scatter", "chemical_potentials_against_the_elements_eV": {"Zn": -1.64, "O": -1.64, "Sc": 0.0}, "cells": [{"contact_face": "(0001)", "contact_strains_percent": [-2.7, -2.7], "area_angstrom2": 63.6, "formula": "O72Sc39Zn63", "electron_barrier_eV": -0.34, "hole_barrier_eV": 2.84, "interface_energy_J_per_m2": -9.72, "rough_electron_barrier_at_the_opposite_face_eV": -0.5, "depth_of_the_deepest_atom_whose_bonding_differs_from_the_bulks_angstrom": 5.6, "k_mesh": [4, 4, 1], "largest_force_eV_per_angstrom": 0.058, "relaxation_settled": true, "thickest_mixed_layer_angstrom": 8.0, "contact_atoms": 39, "contact_atoms_over_3.6_angstrom_from_the_semiconductors": 4, "structure_from_the_learned_potential": {"lattice_angstrom": [[6.478, 5.61, 0.0], [-8.097, 2.805, 0.0], [-2.4, -2.005, 37.797]], "species": ["O", "O", "O", "O", "O", "O", "O", "O", "Sc", "Sc", "Sc", "Sc", "O", "Sc", "Sc", "O", "O", "O", "O", "O", "Sc", "Sc", "Sc", "Zn", "O", "Zn", "Sc", "Zn", "Zn", "Zn", "Zn", "Zn", "Zn", "O", "Zn", "Zn", "O", "O", "O", "O", "Zn", "O", "O", "Zn", "Zn", "Zn", "Zn", "Zn", "Zn", "Zn", "Zn", "Zn", "Zn", "O", "O", "O", "O", "O", "O", "O", "Zn", "Zn", "Zn", "Zn", "Zn", "Zn", "Zn", "O", "O", "O", "O", "O", "O", "O", "Zn", "Zn", "Zn", "Zn", "Zn", "Zn", "Zn", "O", "O", "O", "O", "O", "O", "O", "Zn", "Zn", "Zn", "Zn", "Zn", "Zn", "Zn", "O", "O", "O", "O", "O", "O", "O", "Zn", "Zn", "Zn", "Zn", "Zn", "Zn", "Zn", "O", "O", "O", "O", "O", "O", "O", "Zn", "Zn", "Zn", "Zn", "Zn", "Zn", "Zn", "O", "O", "O", "O", "O", "O", "O", "Sc", "Zn", "Zn", "Zn", "Zn", "Zn", "Zn", "Zn", "O", "Sc", "Sc", "Sc", "Sc", "Sc", "Sc", "Sc", "O", "O", "O", "O", "O", "O", "O", "Sc", "Sc", "Sc", "Sc", "Sc", "Sc", "Sc", "Sc", "Sc", "Sc", "Sc", "Sc", "Sc", "Sc", "Sc", "Sc", "Sc", "Sc", "Sc", "Sc", "Sc"], "cartesian_positions_angstrom": [[1.24, 6.477, -18.927], [4.814, 5.89, -17.835], [-1.75, 5.196, -16.48], [-0.016, 7.166, -16.482], [-2.704, 7.251, -15.096], [-0.691, 1.437, -15.227], [2.784, 6.539, -15.357], [-3.4, 3.591, -15.143], [-5.16, 2.515, -15.209], [0.686, 2.773, -14.883], [-2.232, 5.294, -14.452], [3.401, 4.697, -14.431], [-0.9, 3.765, -13.958], [-2.31, 2.149, -14.153], [-1.817, 8.327, -13.629], [-6.369, 3.649, -13.835], [-3.862, 5.86, -13.434], [1.727, 3.848, -13.49], [4.298, 5.948, -13.071], [-0.703, 6.494, -13.226], [0.123, 4.684, -12.41], [-5.355, 5.038, -12.64], [0.714, 7.603, -12.043], [-3.281, 3.112, -11.54], [1.514, 5.911, -11.521], [-1.038, 2.679, -10.627], [3.481, 5.916, -11.009], [-1.995, 7.139, -10.765], [-1.055, 9.285, -10.663], [1.412, 3.145, -10.243], [-2.21, 4.861, -10.278], [-4.947, 4.179, -10.149], [3.28, 3.562, -8.545], [3.297, 5.708, -8.928], [-1.328, 1.059, -8.604], [1.709, 6.513, -8.131], [-1.634, 2.764, -7.537], [1.62, 2.881, -7.512], [-4.832, 2.739, -7.505], [-0.009, -0.017, -7.549], [-1.606, 6.529, -8.276], [-3.27, 5.66, -7.525], [0.076, 5.646, -7.562], [-0.048, 3.785, -8.25], [-3.238, 3.717, -8.234], [-6.472, 3.748, -8.172], [-4.858, 2.834, -5.516], [-3.233, 5.611, -5.562], [-1.619, 2.814, -5.564], [-0.021, 5.607, -5.558], [0.007, -0.009, -5.571], [1.6, 2.816, -5.553], [3.254, 5.609, -5.21], [-6.486, 3.749, -4.931], [3.238, 3.733, -4.922], [-3.232, 3.747, -4.922], [-1.616, 6.549, -4.927], [-1.603, 0.942, -4.929], [-0.012, 3.752, -4.922], [1.615, 6.546, -4.948], [-6.478, 3.74, -2.929], [3.239, 3.74, -2.929], [-3.239, 3.74, -2.929], [-1.619, 6.545, -2.929], [-1.619, 0.935, -2.929], [0.0, 3.74, -2.929], [1.619, 6.545, -2.929], [-4.858, 2.805, -2.296], [-3.239, 5.61, -2.296], [-1.619, 2.805, -2.296], [0.0, 5.61, -2.296], [0.0, 0.0, -2.296], [1.619, 2.805, -2.296], [3.239, 5.61, -2.296], [-4.858, 2.805, -0.316], [-3.239, 5.61, -0.316], [-1.619, 2.805, -0.316], [0.0, 5.61, -0.316], [0.0, 0.0, -0.316], [1.619, 2.805, -0.316], [3.239, 5.61, -0.316], [-6.478, 3.74, 0.316], [3.239, 3.74, 0.316], [-3.239, 3.74, 0.316], [-1.619, 6.545, 0.316], [-1.619, 0.935, 0.316], [0.0, 3.74, 0.316], [1.619, 6.545, 0.316], [-6.478, 3.74, 2.296], [3.239, 3.74, 2.296], [-3.239, 3.74, 2.296], [-1.619, 6.545, 2.296], [-1.619, 0.935, 2.296], [0.0, 3.74, 2.296], [1.619, 6.545, 2.296], [-4.858, 2.805, 2.929], [-3.239, 5.61, 2.929], [-1.619, 2.805, 2.929], [0.0, 5.61, 2.929], [0.0, 0.0, 2.929], [1.619, 2.805, 2.929], [3.239, 5.61, 2.929], [-4.813, 2.792, 4.885], [-3.241, 5.607, 4.914], [-1.635, 2.813, 4.872], [-0.026, 5.644, 4.888], [0.014, 0.004, 4.871], [1.62, 2.809, 4.884], [3.216, 5.55, 4.881], [-6.451, 3.736, 5.52], [3.224, 3.703, 5.624], [-3.219, 3.738, 5.615], [-1.636, 6.578, 5.58], [-1.634, 0.928, 5.476], [-0.011, 3.749, 5.512], [1.626, 6.532, 5.527], [-1.721, 0.87, 7.381], [-0.064, 3.848, 7.431], [-6.347, 3.667, 7.437], [1.644, 6.489, 7.483], [-1.646, 6.682, 7.548], [-3.19, 3.724, 7.585], [3.225, 3.649, 7.603], [-0.044, 5.67, 8.086], [3.248, 5.545, 8.155], [-3.184, 5.612, 8.213], [-4.815, 2.728, 8.193], [0.006, 0.179, 8.201], [1.447, 2.751, 8.284], [-1.532, 2.706, 8.291], [-0.043, 1.761, 9.488], [-0.023, 5.66, 10.097], [-2.568, 5.737, 10.185], [3.433, 5.733, 10.168], [-4.997, 2.144, 10.21], [1.737, 3.88, 10.315], [-2.524, 2.978, 10.369], [-4.851, 4.703, 10.456], [0.121, 0.971, 11.367], [-0.802, 7.645, 12.156], [-1.265, 4.463, 12.329], [1.725, 5.706, 12.31], [-1.71, 1.248, 12.351], [4.172, 3.684, 12.419], [1.283, 2.363, 12.467], [-4.21, 3.275, 12.534], [-0.128, 5.962, 13.54], [5.46, 5.105, 13.526], [-0.551, 2.721, 13.606], [-3.573, 1.49, 13.595], [-3.072, 4.767, 13.611], [2.384, 3.93, 13.656], [-6.169, 3.45, 13.615], [-1.957, 6.194, 14.843], [0.59, 4.188, 14.923], [3.569, 5.39, 14.895], [1.029, 7.398, 14.882], [-2.392, 2.972, 14.907], [-4.952, 4.981, 14.98], [0.116, 0.965, 14.952], [-6.138, 3.441, 17.624], [-3.584, 1.497, 17.544], [-3.01, 4.673, 17.449], [5.374, 5.214, 17.429], [-0.587, 2.777, 17.592], [-0.011, 5.895, 17.528], [2.579, 3.751, 17.811], [-4.661, 5.139, 20.751], [-2.425, 3.181, 20.212], [-1.926, 6.339, 19.733], [-0.039, 0.965, 20.037], [0.493, 4.229, 20.346], [0.938, 7.574, 20.538], [3.542, 5.531, 20.218]]}, "structure_relaxed_in_r2scan": {"lattice_angstrom": [[6.478, 5.61, 0.0], [-8.097, 2.805, 0.0], [-2.16, -1.902, 37.821]], "species": ["O", "O", "O", "O", "O", "O", "O", "O", "Sc", "Sc", "Sc", "Sc", "O", "Sc", "Sc", "O", "O", "O", "O", "O", "Sc", "Sc", "Sc", "Zn", "O", "Zn", "Sc", "Zn", "Zn", "Zn", "Zn", "Zn", "Zn", "O", "Zn", "Zn", "O", "O", "O", "O", "Zn", "O", "O", "Zn", "Zn", "Zn", "Zn", "Zn", "Zn", "Zn", "Zn", "Zn", "Zn", "O", "O", "O", "O", "O", "O", "O", "Zn", "Zn", "Zn", "Zn", "Zn", "Zn", "Zn", "O", "O", "O", "O", "O", "O", "O", "Zn", "Zn", "Zn", "Zn", "Zn", "Zn", "Zn", "O", "O", "O", "O", "O", "O", "O", "Zn", "Zn", "Zn", "Zn", "Zn", "Zn", "Zn", "O", "O", "O", "O", "O", "O", "O", "Zn", "Zn", "Zn", "Zn", "Zn", "Zn", "Zn", "O", "O", "O", "O", "O", "O", "O", "Zn", "Zn", "Zn", "Zn", "Zn", "Zn", "Zn", "O", "O", "O", "O", "O", "O", "O", "Sc", "Zn", "Zn", "Zn", "Zn", "Zn", "Zn", "Zn", "O", "Sc", "Sc", "Sc", "Sc", "Sc", "Sc", "Sc", "O", "O", "O", "O", "O", "O", "O", "Sc", "Sc", "Sc", "Sc", "Sc", "Sc", "Sc", "Sc", "Sc", "Sc", "Sc", "Sc", "Sc", "Sc", "Sc", "Sc", "Sc", "Sc", "Sc", "Sc", "Sc"], "cartesian_positions_angstrom": [[0.942, 6.369, -19.056], [4.449, 5.859, -17.864], [-1.94, 5.16, -16.598], [0.546, 6.69, -16.483], [-2.684, 7.255, -15.242], [-0.708, 1.442, -15.198], [2.899, 6.53, -15.21], [-3.404, 3.561, -15.118], [-5.12, 2.419, -15.105], [0.77, 2.751, -14.938], [-2.209, 5.282, -14.565], [3.483, 4.703, -14.406], [-0.858, 3.783, -14.02], [-2.284, 2.16, -14.068], [-1.773, 8.292, -13.747], [-6.348, 3.647, -13.84], [-3.708, 5.897, -13.384], [1.807, 3.822, -13.551], [4.424, 5.919, -12.998], [-0.561, 6.522, -13.365], [0.196, 4.673, -12.498], [-5.257, 5.013, -12.701], [0.694, 7.592, -12.04], [-3.293, 3.08, -11.447], [1.572, 5.888, -11.58], [-1.037, 2.892, -10.559], [3.493, 5.968, -11.018], [-1.796, 7.272, -10.625], [-1.072, 9.463, -10.81], [1.428, 3.253, -10.293], [-2.405, 5.022, -10.326], [-4.961, 4.244, -10.162], [3.271, 3.588, -8.538], [3.287, 5.7, -8.912], [-1.326, 1.056, -8.624], [1.686, 6.504, -8.155], [-1.641, 2.769, -7.564], [1.631, 2.872, -7.503], [-4.844, 2.728, -7.517], [-0.002, -0.004, -7.553], [-1.66, 6.517, -8.22], [-3.296, 5.649, -7.497], [0.045, 5.649, -7.565], [-0.026, 3.778, -8.28], [-3.253, 3.712, -8.262], [-6.477, 3.754, -8.199], [-4.863, 2.834, -5.546], [-3.243, 5.603, -5.553], [-1.623, 2.813, -5.603], [-0.031, 5.6, -5.574], [0.008, -0.006, -5.587], [1.594, 2.814, -5.564], [3.248, 5.609, -5.206], [-6.486, 3.746, -4.916], [3.228, 3.738, -4.908], [-3.236, 3.734, -4.912], [-1.624, 6.551, -4.916], [-1.61, 0.941, -4.928], [-0.022, 3.748, -4.913], [1.611, 6.542, -4.942], [-6.478, 3.74, -2.929], [3.239, 3.74, -2.929], [-3.239, 3.74, -2.929], [-1.619, 6.545, -2.929], [-1.619, 0.935, -2.929], [0.0, 3.74, -2.929], [1.619, 6.545, -2.929], [-4.858, 2.805, -2.296], [-3.239, 5.61, -2.296], [-1.619, 2.805, -2.296], [0.0, 5.61, -2.296], [0.0, 0.0, -2.296], [1.619, 2.805, -2.296], [3.239, 5.61, -2.296], [-4.858, 2.805, -0.316], [-3.239, 5.61, -0.316], [-1.619, 2.805, -0.316], [0.0, 5.61, -0.316], [0.0, 0.0, -0.316], [1.619, 2.805, -0.316], [3.239, 5.61, -0.316], [-6.478, 3.74, 0.316], [3.239, 3.74, 0.316], [-3.239, 3.74, 0.316], [-1.619, 6.545, 0.316], [-1.619, 0.935, 0.316], [0.0, 3.74, 0.316], [1.619, 6.545, 0.316], [-6.478, 3.74, 2.296], [3.239, 3.74, 2.296], [-3.239, 3.74, 2.296], [-1.619, 6.545, 2.296], [-1.619, 0.935, 2.296], [0.0, 3.74, 2.296], [1.619, 6.545, 2.296], [-4.858, 2.805, 2.929], [-3.239, 5.61, 2.929], [-1.619, 2.805, 2.929], [0.0, 5.61, 2.929], [0.0, 0.0, 2.929], [1.619, 2.805, 2.929], [3.239, 5.61, 2.929], [-4.811, 2.8, 4.902], [-3.235, 5.606, 4.932], [-1.635, 2.818, 4.887], [-0.022, 5.64, 4.898], [0.022, 0.011, 4.885], [1.624, 2.816, 4.9], [3.228, 5.548, 4.892], [-6.449, 3.742, 5.526], [3.232, 3.706, 5.629], [-3.219, 3.739, 5.627], [-1.628, 6.58, 5.573], [-1.628, 0.93, 5.473], [-0.01, 3.751, 5.513], [1.632, 6.53, 5.509], [-1.704, 0.892, 7.386], [-0.064, 3.84, 7.446], [-6.343, 3.712, 7.456], [1.655, 6.481, 7.47], [-1.622, 6.691, 7.552], [-3.199, 3.728, 7.616], [3.242, 3.656, 7.622], [-0.026, 5.668, 8.102], [3.265, 5.558, 8.154], [-3.156, 5.623, 8.218], [-4.831, 2.716, 8.172], [0.017, 0.187, 8.206], [1.452, 2.787, 8.298], [-1.533, 2.707, 8.288], [-0.048, 1.731, 9.537], [-0.023, 5.642, 10.105], [-2.564, 5.716, 10.194], [3.442, 5.776, 10.16], [-5.0, 2.17, 10.176], [1.767, 3.88, 10.273], [-2.47, 2.987, 10.361], [-4.835, 4.704, 10.463], [0.113, 0.966, 11.391], [-0.831, 7.644, 12.245], [-1.289, 4.487, 12.378], [1.704, 5.703, 12.351], [-1.712, 1.253, 12.4], [4.17, 3.673, 12.462], [1.252, 2.385, 12.492], [-4.247, 3.262, 12.553], [-0.143, 5.961, 13.585], [5.464, 5.144, 13.586], [-0.585, 2.702, 13.63], [-3.587, 1.496, 13.644], [-3.115, 4.767, 13.661], [2.361, 3.956, 13.655], [-6.204, 3.464, 13.662], [-1.99, 6.192, 14.862], [0.553, 4.212, 14.898], [3.544, 5.382, 14.882], [1.032, 7.393, 14.871], [-2.427, 2.999, 14.898], [-4.983, 5.009, 14.926], [0.106, 0.982, 14.956], [-6.15, 3.468, 17.644], [-3.607, 1.462, 17.611], [-3.063, 4.697, 17.579], [5.352, 5.175, 17.484], [-0.576, 2.792, 17.6], [-0.145, 5.954, 17.605], [2.46, 3.869, 17.854], [-5.049, 4.98, 20.551], [-2.39, 3.142, 20.226], [-1.974, 6.208, 19.929], [0.033, 0.913, 20.03], [0.339, 4.25, 20.534], [0.987, 7.549, 20.564], [3.561, 5.365, 20.515]]}}], "notes_on_the_results": {"notes": ["in cell 1 one or more of the contact's atoms have at least four O neighbours, as in their oxide, which the mixed layer's thickness can miss; the barrier is that of this reacted interface", "in cell 1 the two interfaces together hold much more O than the semiconductor's formula gives, as the search could add and remove atoms; a real contact with less O to draw on could have another barrier", "at electron barriers under 0.37 eV the Fermi level is inside r²SCAN's own conduction band, whose electrons may hold the barrier up", "in its cell the two crystals have mixed, so the interface isn't abrupt: the barrier there is that of the mixed layer found, and not of the contact's own crystal and face, and the interface energy includes the heat of that reaction, as far as this thin cell and short search let it go", "the search could add or remove atoms at the chemical potentials given, as if from a reservoir, and the interface energy includes what that gained; had the two crystals been their only source, with pure elements left over, the same cells would give −7.86 J/m², or less if those elements reacted in turn"]}, "run_times": ["structure search with the learned potential PET-MAD, 2 runs (76 to 174 atoms): 397 to 810 s each on 16 vCPUs (AMD EPYC).", "r²SCAN relaxation in our DFT code, 2 runs (76 to 174 atoms): 225 to 331 s each on 16 vCPUs (AMD EPYC).", "r²SCAN single point in our DFT code (76 atoms): 198 s on 16 vCPUs (AMD EPYC).", "r²SCAN single point in our DFT code (174 atoms): 233 s on 16 vCPUs (AMD EPYC)."]}